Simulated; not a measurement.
{"material": "amorphous Si oxynitride with 30% N", "nominal_atomic_percent": {"N": 19.05, "O": 44.44, "Si": 36.51}, "how_its_cells_were_made": "The learned potential PET-MAD-S 1.6 cooled 6 melts of about 101 atoms (starting temperature 4100 to 4400 K) at 91 to 96 K/ps, with its pressure corrected to DFT's, to 45% of their starting temperature, and then to 300 K in a few ps. VASP, in r²SCAN+rVV10 without spin, then relaxed each glass's atoms and volume at 0 K. Springs kept the hot anions from pairing. So fast a quench leaves more disorder than a real glass has, and the composition may really crystallise or unmix.", "cell": "Number 5 of 6. One cell's values scatter about the glass's.", "atoms_in_the_cell": {"N": 20, "O": 46, "Si": 38}, "structure": {"method": "A learned potential's quench, last relaxed in r²SCAN+rVV10 by our DFT code.", "cubic_cell_side_angstrom": 11.139, "positions_angstrom": {"N": [[6.88, 6.8, 1.54], [5.45, 9.01, 7.04], [9.18, 4.54, 9.41], [6.86, 0.89, 9.26], [1.41, 7.74, 1.44], [9.57, 1.57, 9.15], [6.16, 8.32, 10.68], [2.48, 3.29, 10.77], [8.21, 4.52, 1.19], [4.66, 10.32, 9.5], [5.36, 7.75, 4.39], [10.17, 2.6, 7.05], [7.44, 9.91, 5.13], [6.62, 5.24, 10.17], [7.54, 1.49, 6.53], [9.23, 1.18, 4.79], [4.12, 4.73, 9.04], [7.92, 2.55, 10.99], [6.39, 10.94, 0.56], [10.02, 6.41, 1.89]], "O": [[9.66, 6.14, 5.57], [1.01, 5.48, 5.89], [5.71, 9.08, 2.2], [2.68, 0.71, 4.15], [3.01, 10.35, 7.46], [2.2, 1.59, 6.54], [1.14, 10.38, 5.72], [2.82, 6.0, 0.02], [10.47, 6.44, 7.99], [3.51, 8.61, 0.17], [4.75, 10.37, 5.0], [6.65, 2.2, 2.16], [3.32, 5.76, 4.43], [6.31, 3.36, 8.11], [4.12, 6.99, 2.11], [10.65, 9.07, 1.01], [0.3, 3.38, 9.53], [9.7, 10.87, 2.51], [2.61, 8.32, 4.66], [0.19, 4.13, 1.04], [8.51, 7.01, 10.21], [0.39, 1.45, 3.14], [2.8, 1.94, 1.91], [4.48, 4.03, 0.74], [4.77, 1.5, 0.24], [9.41, 10.85, 6.98], [4.18, 7.71, 8.97], [8.31, 3.86, 5.42], [4.89, 0.45, 2.74], [5.11, 0.79, 7.44], [4.45, 2.0, 4.99], [0.32, 7.98, 6.05], [0.62, 1.62, 0.52], [10.97, 6.74, 10.45], [3.79, 6.98, 6.55], [9.24, 2.22, 2.26], [8.18, 9.07, 1.3], [2.14, 3.43, 4.66], [7.96, 5.78, 3.66], [1.19, 5.37, 3.15], [10.09, 4.32, 3.59], [9.02, 11.08, 11.04], [6.02, 6.19, 7.73], [0.42, 9.11, 3.6], [0.58, 0.31, 8.04], [1.6, 10.64, 1.73]], "Si": [[0.91, 9.24, 2.08], [6.43, 1.73, 7.77], [4.31, 0.54, 4.22], [1.37, 1.12, 1.9], [5.7, 4.83, 8.7], [6.63, 9.28, 0.9], [5.78, 1.0, 1.57], [8.26, 0.03, 5.78], [4.61, 10.4, 7.74], [7.94, 4.23, 10.61], [10.98, 6.49, 6.42], [4.95, 7.42, 7.57], [5.94, 9.25, 5.33], [2.8, 2.06, 5.13], [10.05, 3.17, 8.73], [10.96, 4.98, 2.37], [10.98, 7.32, 0.82], [5.57, 7.53, 2.65], [0.84, 3.12, 11.02], [9.76, 6.19, 9.44], [1.76, 0.08, 6.95], [8.01, 2.87, 1.51], [1.89, 5.02, 4.58], [10.24, 0.89, 7.73], [1.16, 8.93, 5.05], [3.8, 7.21, 4.96], [9.33, 10.14, 1.15], [6.96, 6.79, 10.86], [3.53, 4.67, 10.54], [8.34, 1.15, 10.14], [8.27, 5.97, 2.08], [4.59, 8.73, 10.12], [5.64, 0.31, 10.25], [9.03, 5.04, 4.61], [9.92, 1.16, 3.27], [8.85, 2.43, 5.94], [3.59, 2.68, 0.7], [3.0, 7.28, 0.96]]}}, "density": {"method": "The volume that VASP's r²SCAN+rVV10 gave after the learned potential's quench.", "known_error": "It was 4% from the measured density (root mean square) in 45 oxide glasses and dense films.", "g_per_cm3": 2.5}, "thermal_conductivity": {"method": "Calculated by the harmonic theory of Allen and Feldman, in r²SCAN+rVV10 without spin, by our plane-wave PAW DFT code. That relaxed the cell's atoms again at its volume, to 0.003 eV/Å, and found its force constants by perturbation theory, at 500 eV and Γ. They were interpolated to 4×4×4 wavevectors, with the long-ranged forces of the Born charges. A mode's diffusivity sums its couplings to the others by the heat flux, and we gave that sum's delta function a Gaussian's standard deviation of 1.6 meV, which is four spacings of the lower half of the modes. The modes have Bose–Einstein statistics, and the structure is frozen at every temperature. Anharmonicity, the long free paths of sound waves, any electrons' heat and a film's interfaces are left out.", "known_error": "It usually reads low, and it failed its check on films. For about 55 bulk oxide glasses at room temperature, it gave a median 0.8 of the measured value, and 0.65 to 1.1 for eight in ten. About a quarter of those were measured as diffusivities, which we multiplied by our own heat capacities. For 19 oxide and nitride films the median was 0.8 too, but that range was 0.5 to 1.6, and it predicted the changes between one laboratory's films no better than assuming none. In–Zn and In–Ga–Zn oxides read 0.45 to 0.75, and no oxide of Hf or Zr could be checked. Other temperatures are nearly unchecked, and the cold values can be much lower still, as Si₃N₄'s was at 100 K.", "at_300_k_w_per_m_k": 1.03, "along_x_y_and_z_at_300_k_w_per_m_k": [0.909, 1.15, 1.05], "by_temperature_w_per_m_k": {"100 K": 0.448, "150 K": 0.668, "200 K": 0.828, "250 K": 0.946, "300 K": 1.03, "400 K": 1.16, "500 K": 1.23, "600 K": 1.28}}, "dielectric_response": {"method": "Perturbation theory in r²SCAN+rVV10 by our DFT code, on a shifted 2×2×2 mesh, with the ions' part from the harmonic modes at Γ. One soft mode can dominate that part in a cell.", "known_error": "These weren't themselves checked against measurements. In 356 oxide cells both constants were a median 2% above those of a method in VASP, whose static constant erred by about 25% against measured oxides. That one was 1.6 to 1.8 times too high for five of nine films with much La or Zr, and only 0.4 to 0.6 of the four highest measured constants, those of Nb₂O₅, SrTa₂O₆, LaLuO₃ and a bismuth borate.", "electronic_dielectric_constant": 2.67, "static_dielectric_constant": 5.08, "mean_born_charges_e": {"N": -2.07, "O": -1.74, "Si": 3.19}}, "run_times": ["r²SCAN+rVV10 relaxation, perturbation theory with a field and Allen–Feldman sums in our DFT code (104 atoms): 475 s on 16 vCPUs (AMD EPYC)."]}